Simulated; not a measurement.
{"formula": "Ti4AuC2P", "space_group": "P-6m2", "property": "Mössbauer parameters", "of": {"nucleus": "197Au"}, "method": {"name": "r²SCAN", "program": "dft", "known_error": "Those of linear gold(I) were 11 to 38% too small, and those of square-planar gold(III) up to 1.9 mm/s off, most of all where the measured one is near zero."}, "notes": ["Spin–orbit coupling is left out, which can move the gradients at and beside Au. In our tests it moved some heavy elements' by next to nothing, and Bi's in Bi₂Se₃ by over half.", "The line was fitted to shifts from −1.47 to +2.45 mm/s, so one outside that range may be further off."], "structure": {"cell": {"a": 3.131, "c": 12.476}, "sites": [["Ti", "2g", 0, 0, 0.3621], ["Ti", "2h", "1/3", "2/3", 0.1757], ["Au", "1a", 0, 0, 0], ["C", "2i", "2/3", "1/3", 0.2666], ["P", "1d", "1/3", "2/3", 0.5]], "relaxed_in": "r²SCAN", "starting_structure": "a calculated one from the Open Quantum Materials Database"}, "values": {"sites": {"Au": {"isomer_shift_mm_per_s": null, "quadrupole_splitting_mm_per_s": -3.21, "Vzz_1e21_V_per_m2": -30.3, "asymmetry": 0, "Vzz_axis": "along c"}}}, "ground_state": {"method": "r²SCAN", "program": "dft", "energy_above_hull_meV_per_atom": 77, "magnetic_order": "none"}, "notes_on_the_results": {"notes": ["The parameters are for atoms at rest. Velocities are for the γ ray of 77.3 keV. The splitting has the sign of eQVzz, for the ground level's tabulated quadrupole moment Q of +547 mb (Stone, IAEA, INDC(NDS)-0833, 2021).", "At Au the isomer shift comes out as +4.97 mm/s.", "By Löwdin's projections in the DFT code, Au's d orbitals hold 9.62 electrons, and dxy + dx²−y² − (dxz + dyz)/2 − dz² is +0.06, with z along the axis of Vzz. These counts move charge from anions to cations, so they compare only between sites with like neighbours, and to about 0.03 electron. A positive imbalance makes Vzz more positive, but uneven p orbitals, which aren't counted, often outweigh it.", "The isomer shift is against a source in Pt, from the density at the nucleus by a straight line that is fitted to the measured shifts of 12 sites. It misses those by nearly a fifth of their range, so the shift isn't given as a value."]}, "run_times": {"this_property": ["r²SCAN single point with electric field gradients (8 atoms, 4,732 k-points): 48 s on 4 vCPUs (Intel Xeon).", "r²SCAN single point with electric field gradients on a coarser k-mesh as a check (8 atoms, 2,000 k-points): 41 s on 4 vCPUs (Intel Xeon).", "r²SCAN single point (8 atoms, 1,024 k-points): 21 s on 4 vCPUs (AMD EPYC).", "Together these used 7.3 vCPU-minutes."]}}